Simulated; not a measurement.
{"formula": "Li3AlF6", "space_group": "Pna2_1", "property": "refractive index and optical absorption", "method": {"name": "r²SCAN by independent particles, moved to HSE06's gap, without excitons, local fields, phonons or spin–orbit coupling", "program": "dft", "known_error": "In our tests on 54 crystals with direct gaps over 1.2 eV, it missed the refractive index measured below the gap by 3% on average, while Abbe numbers were about a quarter too high, and absorption near the edge was often only half the measured."}, "notes": ["The onsets rest on HSE06's gap, which is too narrow in such halides, and leave out excitons, which lower a real edge and so take back part of that error. In our tests on five, that gap lay from 1.5 eV under the measured edge of absorption to 0.3 above it.", "The remaining notes are on the crystal's structure and ground state.", "The gap of a halide in r²SCAN is typically 25 to 35% too narrow, by our tests."], "structure": {"cell": {"a": 9.433, "b": 8.188, "c": 4.853}, "sites": [["Li", "4a", 0.1041, 0.0474, 0], ["Li", "4a", 0.1253, 0.6452, 0.4892], ["Li", "4a", 0.1464, 0.4517, 0.994], ["Al", "4a", 0.1285, 0.2597, 0.496], ["F", "4a", 0.0127, 0.4101, 0.6645], ["F", "4a", 0.0241, 0.257, 0.1847], ["F", "4a", 0.0279, 0.0971, 0.6445], ["F", "4a", 0.2255, 0.4334, 0.356], ["F", "4a", 0.237, 0.2659, 0.8009], ["F", "4a", 0.2458, 0.1173, 0.3221]], "relaxed_in": "r²SCAN", "starting_structure": "a calculated one from the Materials Project"}, "values": {"refractive_index_at_long_wavelengths": 1.37, "electronic_permittivity": 1.88, "refractive_index_at_589_nm": 1.37, "refractive_index_at_589_nm_by_polarisation": {"along a": 1.37, "along b": 1.37, "along c": 1.38}, "birefringence_at_long_wavelengths": 0.005, "birefringence_at_589_nm": 0.005, "abbe_number": 140, "onset_of_direct_absorption_at_1_per_μm_eV": 10.89, "onset_above_band_gap_eV": 0.19, "onset_of_direct_absorption_at_10_per_μm_eV": 11.27, "direct_absorption_at_589_nm_per_μm": 0, "efficiency_of_an_ideal_solar_cell_0.5_μm_thick_by_direct_absorption_percent": 0.0}, "measured": ["Measured: refractive index 1.3714."], "ground_state": {"method": "r²SCAN", "program": "dft", "energy_above_hull_meV_per_atom": 0, "magnetic_order": "none"}, "notes_on_the_results": {"notes": ["Every transition is moved up by 1.41 eV, which makes the least direct gap 10.70 eV, as in HSE06. That is also its band gap.", "The transition across r²SCAN's least direct gap, at Γ, is weak: its Kane energy 2|p|²/m is 0.14 eV, as a mean over polarisations (0.00 along a, 0.42 along b and 0.00 along c). The first transition at that point whose mean Kane energy is 1 eV or more lies 0.12 eV higher.", "The polarisations' onsets lie close together: their spread, from where one reaches 1 per μm to where all do, is 0.08 eV.", "Up to 18 eV, the mean ε₂, smoothed, has a peak of 1.5 at 15.4 eV."]}, "run_times": {"this_property": ["HSE06 single point with band energies (40 atoms, 16 k-points, bands at 4 k-points): 41 s on 16 vCPUs (AMD EPYC).", "r²SCAN single point with independent-particle optics (40 atoms, 54 k-points, 117 empty bands): 18 min on 4 vCPUs (AMD EPYC).", "r²SCAN single point with independent-particle optics (40 atoms, 54 k-points, 1 k-point for the optics, 83 empty bands): 16 s on 16 vCPUs (AMD EPYC).", "Together these used 89 vCPU-minutes."]}}